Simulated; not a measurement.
{"formula": "CaMn2O4", "space_group": "Pbcm", "property": "sound speeds, the Debye temperature, and rough estimates of the thermal conductivity", "method": {"name": "Christoffel's equation for sound, starting from the crystal as relaxed in vdW-DF2", "program": "VASP 6.6.1", "run_in": "vdW-DF2", "by_quantity": ["Debye temperature, longitudinal speed of sound, transverse speed of sound: vdW-DF2, from the elastic constants"], "in_general": "The elastic constants, from strained cells in the ground state's own method, give the speeds and the Debye temperature. Cahill's model gives the conductivity of a glass, and Slack's formula a rough one for the crystal, with no scattering calculated and the anharmonicity guessed from Poisson's ratio. In our test on 51 measured crystals, with r²SCAN's elastic constants, Slack's was typically off by a factor of 2.6, either way. The ground state's own program gives the stresses. Our own scripts fit the elastic constants to them, and apply the published formulas."}, "values": {"longitudinal_sound_speed_of_a_polycrystal_in_km/s": 6.08, "shear_sound_speed_of_a_polycrystal_in_km/s": 3.66, "Debye_mean_of_the_sound_speeds_in_km/s": 3.98, "highest_sound_speed_in_any_direction_in_km/s": 7.9, "lowest_sound_speed_in_any_direction_in_km/s": 3.09, "acoustic_impedance_of_a_polycrystal_in_MRayl": 26.1, "Debye_temperature_from_the_elastic_constants_in_K": 520, "least_lattice_thermal_conductivity_at_300_K_by_Cahill's_model_in_W/(m_K)": 1.21, "lattice_thermal_conductivity_at_300_K_by_Slack's_formula_in_W/(m_K)": 6.3}, "structure": {"cell": {"a": 3.283, "b": 10.247, "c": 9.836}, "sites": [["Ca", "4d", 0.1556, 0.1484, 0.25], ["Mn", "8e", 0.3211, 0.6144, 0.5683], ["O", "4c", 0.0548, 0.25, 0], ["O", "4d", 0.3304, 0.8157, 0.25], ["O", "8e", 0.3242, 0.5316, 0.1084]], "relaxed_in": "vdW-DF2", "starting_structure": "a measured one from the Crystallography Open Database"}, "notes_on_the_results": {"notes": ["Sound, from the elastic constants by VASP's vdW-DF2: in a polycrystal 6.08 km/s lengthwise and 3.66 in shear, from a bulk modulus of 82.2 GPa, a shear modulus of 57.5 GPa and a density of 4.29 g/cm³. Its acoustic impedance is 26.1 MRayl.", "The three waves' speeds in km/s are 5.35, 3.28 and 3.09 along a; 5.85, 4.28 and 3.09 along b; 7.90, 4.28 and 3.28 along c. Over all directions they range from 3.09 to 7.90.", "Debye temperature: 520 K, from a mean speed of 3.98 km/s, which is over the single crystal's directions and weights the slowest waves most.", "Cahill's model gives 1.21 W/(m K) at 300 K for the conductivity that its lattice would have as a glass, which is roughly the least that it could have.", "Slack's formula gives 6.3 W/(m K) at 300 K, for 28 atoms in the primitive cell and a Grüneisen parameter of 1.35, which is only guessed from Poisson's ratio, 0.22. No scattering of phonons was calculated."]}, "run_times": {"this_calculation": ["The learned potential PET-OMat, finite-difference Hessian to precondition DFT's relaxation, 7 runs (56 atoms): 15 to 20 s each on 4 vCPUs (AMD EPYC), summing to 2.0 min.", "VASP, vdW-DF2 relaxation in a fixed cell for the elastic constants, 7 runs (56 atoms, 45 k-points, spin-polarised): from 43 min (2 steps) to 3.3 h (9 steps) on 32 vCPUs, summing to 14 h.", "Together these used 444 vCPU-hours."]}}